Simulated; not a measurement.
{"formula": "SrTa2Ir2", "space_group": "I4/mmm", "property": "Bader charges", "method": {"name": "r²SCAN, with Bader's analysis of the density", "program": "our DFT code", "known_error": "In our tests on over 100 crystals, our DFT code's and VASP's mean charges of an element differed by 0.01 e in the median, and by about 0.3 e at most, in perchlorates, where our DFT code's match a calculation with all the electrons."}, "notes": ["A Bader charge is not an oxidation state: in a salt it's usually smaller, and in an alloy it also counts how the atoms share the space.", "Our own script averages the atoms' charges, and gives any maximum of the density on a bond between two like atoms of a non-metal or metalloid to those atoms.", "Electrons between the atoms, as in an electride, count as an atom's unless the density has a maximum there.", "The values leave out spin–orbit coupling."], "values": {"mean_charges_e": {"Sr": 1.36, "Ta": 1.25, "Ir": -1.93}, "mean_basin_volumes_Å3": {"Sr": 17.8, "Ta": 16.2, "Ir": 28.1}}, "structure": {"cell": {"a": 4.467, "c": 10.672}, "sites": [["Sr", "2a", 0, 0, 0], ["Ta", "4d", 0, 0.5, 0.25], ["Ir", "4e", 0, 0, 0.3717]], "relaxed_in": "r²SCAN", "starting_structure": "a calculated one from the Alexandria database"}, "ground_state": {"method": "r²SCAN", "program": "our DFT code", "energy_above_hull_meV_per_atom": 0, "magnetic_order": "none"}, "run_times": {"this_property": ["Our DFT code, r²SCAN single point with Bader charges (5 atoms, 864 k-points): 15 s on 4 vCPUs (AMD EPYC)."]}}